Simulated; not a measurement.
{"formula": "K4PbF6", "space_group": "R-3c", "property": "Seebeck coefficient against doping and temperature", "of": {"carriers": "holes"}, "method": {"name": "Boltzmann equation at a constant relaxation time, on HSE06's bands with spin–orbit coupling, as our own script fitted them to its levels and r²SCAN's", "program": "The DFT code and BoltzTraP2 26.3.1", "known_error": "In our only tests with gaps over 1 eV in r²SCAN, on three oxides and TiCoSb, whose gaps reach 2.2 eV, it fell short of all 14 measured coefficients, typically by a third."}, "notes": ["BoltzTraP2 interpolated the bands from 39 k-points that symmetry leaves distinct, and misses further points near the edges by about 1 meV.", "Each mass is that of one parabolic band with as many holes and the same conductivity or Seebeck coefficient.", "The values without an axis are for grains of all orientations side by side.", "While one sign of carrier conducts, the coefficient depends on how the relaxation time changes with energy, and not on its length. The second set of values has scattering in proportion to the density of states, which in doped crystals missed measurements by more, nearly always falling short, and sometimes had the wrong sign.", "Doping only moves the Fermi level in the static crystal's bands, which is crude at 10²¹ per cm³. Phonon drag and polarons are left out, and whether the crystal can be so doped or so heated isn't calculated.", "The remaining notes are on the crystal's structure and ground state.", "Without spin–orbit coupling, the gap in r²SCAN of a halide of Tl or Pb is typically about 10% too narrow.", "With spin–orbit coupling a gap in r²SCAN is usually too narrow, so it needn't be nearer the real one than the gap without."], "caution": "Some of these results are doubtful; see the notes after them.", "values": {"net_doping_per_cm3": [1e+18, 1e+19, 1e+20, 1e+21], "seebeck_coefficient_microvolt_per_K": {"300 K": [743, 545, 348, 163], "600 K": [796, 598, 399, 199], "900 K": [806, 607, 408, 205]}, "seebeck_coefficient_with_scattering_by_density_of_states_microvolt_per_K": {"300 K": [682, 484, 291, 137], "600 K": [814, 615, 418, 233], "900 K": [841, 643, 444, 246]}, "seebeck_coefficient_by_axis_microvolt_per_K": {"a": {"300 K": [744, 546, 349, 163], "600 K": [796, 598, 399, 199], "900 K": [806, 607, 408, 205]}, "c": {"300 K": [742, 544, 347, 162], "600 K": [796, 597, 399, 199], "900 K": [806, 607, 408, 205]}}, "conductivity_over_relaxation_time_1e18_per_ohm_m_s": {"300 K": [0.0039, 0.039, 0.38, 3.3], "600 K": [0.0025, 0.025, 0.25, 2.3], "900 K": [0.002, 0.02, 0.2, 1.8]}, "conductivity_over_relaxation_time_by_axis_1e18_per_ohm_m_s": {"a": {"300 K": [0.0039, 0.039, 0.38, 3.3], "600 K": [0.0026, 0.025, 0.25, 2.3], "900 K": [0.002, 0.02, 0.2, 1.9]}, "c": {"300 K": [0.0039, 0.039, 0.38, 3.2], "600 K": [0.0025, 0.025, 0.25, 2.3], "900 K": [0.002, 0.02, 0.2, 1.8]}}, "fermi_level_below_the_valence_band_top_eV": {"300 K": [-0.16, -0.1, -0.04, 0.03], "600 K": [-0.39, -0.27, -0.15, -0.02], "900 K": [-0.62, -0.44, -0.26, -0.07]}, "conductivity_mass_in_electron_masses": {"300 K": [7.2, 7.2, 7.4, 8.7], "600 K": [11, 11, 11, 12], "900 K": [14, 14, 14, 15]}, "seebeck_mass_in_electron_masses": {"300 K": [6.9, 6.9, 6.9, 6.9], "600 K": [5.2, 5.2, 5.2, 4.8], "900 K": [3.7, 3.7, 3.7, 3.3]}, "highest_power_factor_over_relaxation_time_1e10_W_per_m_K2_s": {"300 K": 8.7, "600 K": 9.2, "900 K": 7.7}, "doping_at_that_power_factor_per_cm3": {"300 K": 8e+20, "600 K": 1e+21, "900 K": 1e+21}, "seebeck_coefficient_at_that_power_factor_microvolt_per_K": {"300 K": 177, "600 K": 199, "900 K": 205}, "gap_of_these_bands_eV": 5.56}, "structure": {"cell": {"a": 10.589, "c": 13.118}, "sites": [["K", "6a", 0, 0, 0.25], ["K", "18e", 0.3578, 0, 0.25], ["Pb", "6b", 0, 0, 0], ["F", "36f", 0.0301, 0.1955, 0.3897]], "relaxed_in": "r²SCAN", "starting_structure": "a calculated one from the Materials Cloud three-dimensional crystals database, as copied in the data set Massive Atomic Diversity"}, "ground_state": {"method": "r²SCAN", "program": "dft", "energy_above_hull_meV_per_atom": 57, "magnetic_order": "none"}, "notes_on_the_results": {"notes": ["The holes are so heavy that they may hop rather than move in bands, which the calculation assumes.", "The bands are r²SCAN's, corrected by a fit to HSE06's own levels at 36 k-points. Near the edges the fit misses a point that is left out of it by about 1 meV, on average.", "The bands have a gap of 5.56 eV, against a gap of 4.71 eV in r²SCAN with spin–orbit coupling.", "Within 0.3 eV of their top, the valence bands have maxima at the zone-boundary point k = (0, 0, 1.5) (one valley, shared by 2 bands, 0.01 eV lower). Here k is in the reciprocal axes of the conventional cell. Valleys with a barrier of under 15 meV between them count as one.", "The highest power factor is sought among the dopings of 10¹⁷ to 10²¹ per cm³ that give the coefficient the carriers' own sign, and leave the Fermi level within 0.5 eV of the gap. At 600 and 900 K it is still rising at one of those limits."]}, "run_times": {"this_property": ["r²SCAN+SOC single point with band energies, 3 runs (22 atoms, 3×3×3 k-mesh): from 19 s (bands at 6 k-points) to 60 s (bands at 43 k-points) on 16 vCPUs (Intel Xeon), summing to 1.8 min.", "Gaussian-process model of a hybrid's correction to the bands, 3 runs: 1 s each on 4 vCPUs (AMD EPYC), summing to 3 s.", "HSE06+SOC single point with band energies, 5 runs (22 atoms, 3×3×3 k-mesh, bands at 6 k-points, light settings): 5.4 to 9.8 min each on 16 vCPUs (Intel Xeon), summing to 36 min.", "BoltzTraP2, band interpolation and Boltzmann transport (22 atoms, 6 bands, 39 irreducible k-points): 3 s on 4 vCPUs (AMD EPYC).", "BoltzTraP2, band interpolation and search for valleys (22 atoms, 6 bands, 39 irreducible k-points): 2 s on 4 vCPUs (AMD EPYC).", "Together these used 10 vCPU-hours."]}}